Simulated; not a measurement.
{"formula": "Sr2CuWO6", "space_group": "I4/m", "property": "magnetic ground state among collinear orders", "method": {"name": "r²SCAN", "program": "dft", "known_error": "On insulators without a U in our tests, it told rightly whether a magnet has a net moment or is an antiferromagnet in 124 of 135, missed measured ordered moments by 0.4 μB on average, and gave an order to 9 of 22 that really have none."}, "notes": ["The moments are spins alone, and a site's is that within a sphere whose radius is about 0.4 of its atom's shortest bond.", "A label such as O2 counts that element's sites, in the structure's order.", "The values with spin–orbit coupling rest on a further run, with no atom moved and the spins started along c. All the others leave it out."], "caution": "Some of these results are doubtful; see the notes after them.", "structure": {"cell": {"a": 5.391, "c": 8.543}, "sites": [["Sr", "4d", 0, 0.5, 0.25], ["Cu", "2a", 0, 0, 0], ["W", "2b", 0, 0, 0.5], ["O", "4e", 0, 0, 0.2753], ["O", "8h", 0.2062, 0.3, 0]], "relaxed_in": "r²SCAN", "starting_structure": "a measured one from the Crystallography Open Database"}, "values": {"magnetic_order": "antiferromagnetic", "kind_of_order_is_decided_in_this_method": true, "net_moment_μB_per_formula_unit": 0.0, "site_moments_μB": {"Cu": [0.68, -0.68], "O2": [0.05, -0.05]}, "with_spin_orbit": {"sizes_of_spin_moments_μB": {"Cu": 0.68}}, "without_it_on_the_same_k_points": {"sizes_of_spin_moments_μB": {"Cu": 0.68}}, "list_of_orders": [{"order": "the ground state's order (spins opposed in half of the Cu–Cu pairs at 5.39 Å and half at 5.73 Å)", "energy_meV_per_magnetic_atom": -27}, {"order": "spins opposed in all of the Cu–Cu pairs at 5.39 Å and half at 5.73 Å", "energy_meV_per_magnetic_atom": -7.8}, {"order": "parallel spins", "energy_meV_per_magnetic_atom": 0}, {"order": "spins opposed in none of the Cu–Cu pairs at 5.39 Å and all at 5.73 Å", "energy_meV_per_magnetic_atom": 0.4}]}, "measured": ["The measured magnetic order is antiferromagnetic, of type 2, with k = (1/2, 0, 1/2), at 3.5 K, by neutron diffraction, on a powder (Burrows et al., arXiv:1602.04075, 2016).", "The measured ordered moment of its Cu atoms is 0.57 μB, at 3 K, by neutron diffraction, on a powder (Vasala et al., Journal of Physics: Condensed Matter, 2014).", "A real order can be non-collinear, or repeat over a longer distance than any of the few arrangements that are calculated.", "An ordered moment that is measured by neutrons includes the orbital part, and in an antiferromagnet is lowered by zero-point fluctuations of the spins, while a calculated one is the spin within a sphere."], "ground_state": {"method": "r²SCAN", "program": "dft", "energy_above_hull_meV_per_atom": 24}, "notes_on_the_results": {"notes": ["By their coarse meshes of k-points, the list's energies can be several meV off.", "Learned potentials relaxed some other structures of this formula and put them higher, and DFT didn't calculate them, so one may still be lower.", "Spins are opposed in half of the Cu–Cu pairs at 5.39 Å and in half at 5.73 Å. The spins form alternating (101) layers, 4.6 Å apart.", "This is the lowest state found from five collinear starts. The list's distances and energies, per Cu, are from rougher runs with fewer k-points, on the structure relaxed from parallel spins. With the full k-points, and relaxed only where that promised a gain, this state lies 27 meV per Cu below parallel spins. The list leaves out the state without moments, which lies at +324.", "Without a U, the gap in r²SCAN of a compound with moments on an open d shell can be several times too narrow."]}}